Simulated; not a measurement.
{"formula": "SrSe", "space_group": "Fm-3m", "property": "an insulator's quasiparticle gap, as photoemission measures it", "method": {"name": "a repeat of G₀W₀, starting from the crystal as relaxed in r²SCAN+rVV10", "program": "VASP 6.6.1", "settings": {"start": "r²SCAN"}, "as_run": ["G₀W₀ was repeated only on a coarser k-mesh and with the smaller bases, with no estimate of the repeat's own error. The corrections for finer meshes and for the largest basis are our DFT code's in both results, and are unchecked."], "by_quantity": ["band gap, least direct gap: G₀W₀ from r²SCAN"], "the_first_calculation_in_general": "One step of many-body perturbation theory corrects a starting functional's band edges for screened exchange and correlation. Excitons, phonons and spin–orbit coupling, which usually lower absorption edges, are left out. Started from r²SCAN it averaged 0.1 eV above 24 simple solids' measured gaps, and started from HSE06 0.3, scattering by 0.2. From r²SCAN, shallow filled d levels left gaps too narrow, by 1.4 eV in CuCl and 0.5 in ZnO, probably partly because our basis is incomplete. Our DFT code calculates the quasiparticle levels. Our own scripts extrapolate them in plane waves and k-points, interpolate the corrections onto the crystal's denser bands, and for heavy atoms may estimate spin–orbit coupling from its effect in r²SCAN."}, "notes": ["VASP repeated G₀W₀ from r²SCAN on the ground state's structure, with its own PAW files, on 64 k-points. VASP also repeated the runs that extrapolate the basis, up to a cutoff of 400 eV in the screening, on a coarse mesh. The corrections for finer meshes and higher cutoffs are our DFT code's."], "caution": "Some of these results are doubtful; see the notes after them.", "structure": {"cell": {"a": 6.242}, "sites": [["Sr", "4a", 0, 0, 0], ["Se", "4b", 0.5, 0.5, 0.5]], "relaxed_in": "r²SCAN+rVV10", "starting_structure": "a measured one from the Crystallography Open Database"}, "values": {"band_gap_by_G₀W₀_from_r²SCAN_in_eV": 3.97, "least_direct_gap_by_G₀W₀_from_r²SCAN_in_eV": 4.62, "excess_of_the_least_direct_gap_over_the_band_gap_by_G₀W₀_from_r²SCAN_in_eV": 0.64}, "notes_on_the_results": {"notes": ["Band gap by G₀W₀: 3.97 eV with VASP's runs in place of those of our DFT code, against 4.01 from our DFT code alone. The least direct gap is 4.62 eV, against 4.65.", "G₀W₀ was repeated only on a coarser k-mesh and with the smaller bases, with no estimate of the repeat's own error. The corrections for finer meshes and for the largest basis are our DFT code's in both results, and are unchecked."]}, "run_times": {"this_calculation": ["VASP, G₀W₀@r²SCAN quasiparticle energies with their ground state, 4 runs (2 atoms): from 33 s (2×2×2 k-mesh, 160 bands, 100 eV screening cutoff) to 4.2 min (2×2×2 k-mesh, 1,120 bands, 400 eV screening cutoff) on 16 vCPUs, summing to 7.9 min."]}}